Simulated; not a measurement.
{"material": "amorphous Ta₇₀Si₁₇Hf₁₃ oxide", "family": "amorphous high-κ oxides", "design": {"base": "Ta", "second": "Si", "second_percent": 17, "third": "Hf", "third_percent": 13, "fourth": null, "fourth_percent": 0, "nitrogen": 0}, "nominal_atomic_percent": {"Hf": 3.88, "O": 70.15, "Si": 5.07, "Ta": 20.9}, "method": "The learned potential PET-MAD-S 1.6 cooled 6 melts of about 100 atoms (starting temperature 4000 to 4500 K) at 88 to 99 K/ps, with its pressure corrected to DFT's, to 45% of their starting temperature, and then to 300 K in a few ps. r²SCAN+rVV10 then relaxed each glass's atoms and volume at 0 K. Springs kept the hot anions from pairing. So fast a quench leaves more disorder than a real glass has, and the composition may really crystallise or unmix. VASP then calculated the cells in r²SCAN+rVV10 at one k-point, without spin. A cell counts as relaxed if no force is over 0.15 eV/Å. A learned potential proposes how the ions follow a strain or a field, and directions in which it slides are pinned. That can leave one cell's modulus a fifth too high. The moduli are Voigt's averages, an upper bound. Neighbours are counted within 1.32 times the cation's usual distance to its three nearest anions, and their means are over the cations. The mean bond length averages each kind of bond's median. The formation energy is from the elements' crystals and molecules, whose runs had their own cutoff and k-meshes, with no correction. The electrons' responses are plain r²SCAN's. The spectrum is of independent electrons on a finer mesh, with the empty bands raised by HSE06's shift. Tauc's line is fitted where α is 30,000 to 200,000 per cm, and no gap is given where it ends well below the cells' lowest transitions. The index is at 633 nm, from ε∞ in a finite field, with that spectrum's dispersion.", "check_against_measurements": {"summary": "Against measurements on dense films and bulk glasses of oxides and oxynitrides, this method's mean error, and its root-mean-square error in a change, were: density 1% low and 5% (45 cases); Young's modulus 18% low and 21% (29 cases); index 1% high and 3% (34 cases); dielectric constant κ 3% low and 37% (76 cases); Tauc gap 13% low and 23% (31 cases, and 1 with no value). Over amorphous materials of all sorts, they were 1% high and 2% for 50 bond lengths, and 1% high and 13% for 53 coordination numbers. No formation energy or thermal conductivity was compared.", "properties": {"density": {"bar": "met", "least_change_taken_as_resolved": "12%"}, "Young's modulus": {"bar": "missed, with an error in a change of 21% (23% among films), against a bar of 11% and 64% for predicting no change", "least_change_taken_as_resolved": "26%"}, "refractive index": {"bar": "missed, with an error in a change of 4.1% among films, against a bar of 3.5% and 19% for predicting no change", "least_change_taken_as_resolved": "7%"}, "dielectric constant κ": {"bar": "missed, with an error in a change of 37% (45% among films), against a bar of 15% and 90% for predicting no change", "least_change_taken_as_resolved": "57%"}, "Tauc gap": {"bar": "missed, with an error in a change of 23%, against a bar of 9% and 39% for predicting no change", "least_change_taken_as_resolved": "26%"}, "mean bond length": {"bar": "missed, with an error in a change of 2.7% among films, against a bar of 2% and 22% for predicting no change", "least_change_taken_as_resolved": "4%"}, "mean coordination number": {"bar": "missed, with an error in a change of 13% (15% among films), against a bar of 10% and 69% for predicting no change", "least_change_taken_as_resolved": "17%"}}}, "density_g_per_cm3": {"mean": 6.697, "standard_error": 0.067, "cells": 6}, "youngs_modulus_gpa": {"mean": 81.791, "standard_error": 4.503, "cells": 6}, "refractive_index": {"mean": 1.979, "standard_error": 0.01, "cells": 4}, "static_dielectric_constant": {"mean": 14.964, "standard_error": 0.292, "cells": 4}, "tauc_gap_ev": {"mean": 4.81, "standard_error": 0.044, "cells": 4}, "mean_coordination": {"mean": 5.33, "standard_error": 0.047, "cells": 6}, "mean_bond_length_angstrom": {"mean": 1.923, "standard_error": 0.004, "cells": 6}, "formation_energy_ev_per_atom": {"mean": -3.071, "standard_error": 0.005, "cells": 6}, "reuss_lower_bound_on_youngs_modulus_gpa": 66.724, "neighbours": {"Hf": {"O": {"number": 5.739, "median_distance_angstrom": 2.047}}, "O": {"Hf": {"number": 0.314, "median_distance_angstrom": 2.047}, "Si": {"number": 0.287, "median_distance_angstrom": 1.626}, "Ta": {"number": 1.665, "median_distance_angstrom": 1.951}}, "Si": {"O": {"number": 4.033, "median_distance_angstrom": 1.626}}, "Ta": {"O": {"number": 5.563, "median_distance_angstrom": 1.951}}}, "spectrum": {"note": "Near and below the gap it includes the defect states that so fast a quench leaves.", "photon_energy_ev": [3.8, 4.3, 4.8, 5.3, 5.8, 6.3, 6.8, 7.3, 7.8], "epsilon_2": [0.0, 0.0, 0.018, 0.531, 1.869, 3.728, 4.606, 4.625, 4.183]}, "notes_on_the_results": {"remarks": ["HSE06's highest filled and lowest empty levels at Γ, which may be a defect's, lie 4.81, 4.69, 4.96, 4.70 eV apart in the cells. It puts the six levels on each side of the gap 1.08 eV further apart, on average, than r²SCAN does.", "Tauc's line is fitted to the cells' mean r²SCAN spectrum of independent electrons, raised by that much, where α is 30,000 to 200,000 cm⁻¹. α first reaches 10,000 cm⁻¹ at 5.00 eV and 100,000 cm⁻¹ at 5.50 eV.", "The cells' own indices are 1.966, 2.007, 1.974, 1.968, and those cells' mean density is 6.761 g/cm³."]}, "run_times": ["melt and quench on the learned potential PET-MAD-S 1.6 (with VASP's single points, to correct its pressure), 6 runs (97 to 104 atoms): 3,654 to 4,964 s each on 4 vCPUs (AMD EPYC, Intel Xeon).", "r²SCAN+rVV10 relaxation in VASP, 6 runs (97 to 104 atoms): 300 to 1,032 s each on 16 vCPUs (AMD EPYC, Intel Xeon).", "r²SCAN response to a field in VASP, 4 runs (97 to 104 atoms): 1,903 to 3,742 s each on 16 vCPUs (AMD EPYC, Intel Xeon).", "r²SCAN+rVV10 force constants in VASP, 4 runs (97 to 104 atoms): 518 to 714 s each on 16 vCPUs (AMD EPYC).", "r²SCAN+rVV10 elastic constants in VASP, 6 runs (97 to 104 atoms): 556 to 1,859 s each on 16 vCPUs (AMD EPYC, Intel Xeon).", "HSE06 levels in VASP, 4 runs (97 to 104 atoms): 213 to 329 s each on 16 vCPUs (AMD EPYC, Intel Xeon).", "r²SCAN optical spectrum in VASP, 4 runs (97 to 104 atoms): 615 to 851 s each on 16 vCPUs (AMD EPYC, Intel Xeon)."]}